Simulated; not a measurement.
{"formula": "YNi4Ga", "space_group": "P-6m2", "property": "relaxed structure and formation energy", "method": {"name": "r²SCAN", "program": "dft", "known_error": "On alloys and other crystals with few anions or none in our tests, it missed measured formation enthalpies by 0.05 eV per atom and volumes by 1.5% on average. Its competing phases and elements may have used any of our builds. Put on one zero, their energies agreed within 0.13 meV per atom in nine of ten, but about one magnetic run in fifty ended in another state."}, "notes": ["A learned potential took the relaxation's first steps, and DFT finished it. No distortion of lower symmetry was looked for, except any that an order of spins or orbitals brings, so the crystal may be unstable against one.", "The hull is built from a list of measured and predicted phases of these elements, in the same method. Most of those were relaxed by a learned potential and then loosely by DFT, which in a few left the potential's cell as it was.", "In our tests the cohesive energies of 22 transition metals missed by 0.4 eV per atom on average, and a compound carries its elements' errors in proportion.", "The states at the Fermi level are averaged over about 0.1 eV.", "A label such as Ni1 counts that element's sites, in the structure's order.", "The formation energy is relative to hcp Y (ferromagnetic in r²SCAN, unlike the real metal; the moments lower that metal by about 40 meV per Y atom), ferromagnetic fcc Ni and α-Ga."], "structure": {"cell": {"a": 5.005, "c": 3.837}, "sites": [["Y", "1a", 0, 0, 0], ["Ni", "1c", "1/3", "2/3", 0], ["Ni", "3k", 0.4971, 0.5029, 0.5], ["Ga", "1e", "2/3", "1/3", 0]], "relaxed_in": "r²SCAN", "before_relaxation": {"source": "a guess, made by putting other elements into another crystal's structure, and relaxing or resizing it with learned potentials", "space_group": "P-6m2", "cell": {"a": 4.997, "c": 3.84}, "sites": [["Y", "1a", 0, 0, 0], ["Ni", "1c", "1/3", "2/3", 0], ["Ni", "3k", 0.4971, 0.5029, 0.5], ["Ga", "1e", "2/3", "1/3", 0]]}}, "values": {"formation_energy_eV_per_atom": -0.424, "energy_above_hull_meV_per_atom": 42, "cohesive_energy_eV_per_atom": 4.69, "band_gap_eV": 0.0, "states_at_fermi_level_per_eV_per_atom": 0.64, "unenhanced_sommerfeld_coefficient_mJ_per_K2_per_mol_of_atoms": 1.52, "density_g_per_cm3": 7.85, "volume_Å3_per_atom": 13.87, "magnetic_order": "none", "dimensions_of_bonding": 3, "is_polar": false, "nearest_neighbours_Å": {"Ni–Ni": 2.39, "Ni–Ga": 2.42, "Y–Ni": 2.89}, "neighbours": {"Y": "15 Ni (3 at 2.89 and 12 at 3.15 Å) and 3 Ga at 2.89 Å", "Ni1": "6 Ni at 2.39 Å, 3 Y at 2.89 Å and 3 Ga at 2.89 Å", "Ni2": "6 Ni (2 at 2.39, 2 at 2.46 and 2 at 2.55 Å), 2 Ga at 2.42 Å and 4 Y at 3.15 Å [icosahedron]", "Ga": "9 Ni (6 at 2.42 and 3 at 2.89 Å) and 3 Y at 2.89 Å"}, "shortest_distances_of_other_pairs_Å": {"Y–Y": 3.84, "Ga–Ga": 3.84}, "lowest_mixture_of_other_formulas": [{"formula": "Y2Ni9Ga", "space_group": "Cmmm", "share_of_atoms": 0.667, "formation_energy_eV_per_atom": -0.375, "structure_is_by_analogy": true}, {"formula": "YNi3Ga2", "space_group": "P-62m", "share_of_atoms": 0.333, "formation_energy_eV_per_atom": -0.566, "structure_is_by_analogy": true}], "energy_above_that_mixture_meV_per_atom": 15}, "notes_on_the_results": {"notes": ["The crystal lies 42 meV per atom above another structure of this formula, one built by analogy with a form of CeNi₄Ga, in space group Cmmm. That structure has a formation energy of −0.466 eV per atom and 13.8 Å³ per atom, and is listed with 6 atoms in its primitive cell. On its own mesh of k-points, that structure's gap is zero in r²SCAN.", "The YNi₃Ga₂ in the mixture lies 14 meV per atom below a measured form, which is in space group P6/mmm (COD 1523637).", "The relaxed crystal is itself among the listed phases, one built by analogy with a form of LaNi₄Ga.", "No lower state came from starting with parallel or opposed spins."]}, "run_times": {"relaxation_and_ground_state": ["The learned potential PET-OMat, first guess at the structure, which DFT may not use (6 atoms): 6 s on 4 vCPUs (AMD EPYC).", "r²SCAN single point, 14 runs: from 7 s (6 atoms, 432 k-points, light settings) to 80 s (12 atoms, 216 k-points, spin-polarised, light settings) on 4 vCPUs (Intel Xeon), summing to 5.5 min.", "r²SCAN relaxation (6 atoms, 640 k-points, 7 steps): 28 s on 4 vCPUs (Intel Xeon).", "r²SCAN relaxation (6 atoms, 1,300 k-points, 4 steps): 6 s on 16 vCPUs (AMD EPYC).", "r²SCAN single point with band energies (6 atoms, 640 k-points, bands at 213 k-points): 33 s on 4 vCPUs (Intel Xeon).", "Together these used 28 vCPU-minutes."]}}